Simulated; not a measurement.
{"formula": "La3AlO6", "space_group": "Cmc2_1", "property": "point defect", "of": {"defect": "O vacancy", "site": ["O", "8b", 0.159, 0.0107, 0.2715]}, "method": {"name": "DD-RSH-CAM supercell at one k-point, with the atoms held where r²SCAN left them after a search in PBEsol, and corrected for its size", "program": "VASP 6.6.1, with our DFT code for the band gap and the permittivities, and pydefect 0.10.1 for the correction", "known_error": "Seven anion vacancies' levels were 0.2 eV from measured ones on average."}, "notes": ["Each charge's spin was chosen at a k-point that splits degenerate levels, and in PBEsol unless another came close there, so a higher one may be the true one.", "The remaining notes are on the crystal's structure and ground state.", "The gap in r²SCAN is typically 20 to 30% too narrow, by our tests."], "caution": "Some of these results are doubtful; see the notes after them.", "structure": {"cell": {"a": 9.367, "b": 11.782, "c": 5.637}, "sites": [["La", "4a", 0, 0.1062, 0], ["La", "8b", 0.1929, 0.3924, 0.0357], ["Al", "4a", 0, 0.307, 0.5763], ["O", "4a", 0, 0.2875, 0.2642], ["O", "4a", 0, 0.4487, 0.6876], ["O", "8b", 0.147, 0.2418, 0.726], ["O", "8b", 0.159, 0.0107, 0.2715]], "relaxed_in": "r²SCAN", "starting_structure": "a calculated one from the Materials Project"}, "values": {"host_band_gap_eV": 7.16, "stable_charges": [2, 1, 0, -1, -2], "transition_levels": [{"charges": "+2/+1", "above_valence_band_eV": 4.45, "below_conduction_band_eV": 2.71}, {"charges": "+1/0", "above_valence_band_eV": 5.62, "below_conduction_band_eV": 1.54}, {"charges": "0/-1", "above_valence_band_eV": 6.45, "below_conduction_band_eV": 0.7}, {"charges": "-1/-2", "above_valence_band_eV": 6.52, "below_conduction_band_eV": 0.64}]}, "ground_state": {"method": "r²SCAN", "program": "our DFT code", "energy_above_hull_meV_per_atom": 23, "magnetic_order": "none"}, "notes_on_the_results": {"notes": ["Charges from +2 to −2 were calculated, in a supercell of 80 atoms whose images lie 10.9 Å apart. There, at one mean-value k-point, away from Γ, VASP relaxed 13 defect structures with PBEsol, and then, with r²SCAN, the best at each charge that the defect held. A relaxation stops, often at its first step in the second functional, once it is predicted to gain under 4 meV more in the first or 8 meV in the second, and that gain is counted. One that runs out of steps may have up to 50 meV left. The size correction (after Kumagai and Oba) uses a static permittivity of 16.1 to 18.8 by axis. Of three sites it is on the one that is lowest at a charge of +2, by 0.47 and 0.71 eV in PBEsol. Its other charges were started only there, and on another site its levels may differ. Of the four sites that O has, only three were calculated.", "VASP then ran DD-RSH-CAM on five of the defect's structures and on the perfect cell, with the atoms held. Those are the states that were stable in r²SCAN or might become so, and the hybrid hasn't tested any other charge. The valence-band top is the perfect cell's highest level, moved by r²SCAN's step from its k-point to the true top, and the gap of 7.2 eV is DD-RSH-CAM's by our DFT code. DD-RSH-CAM's share of exact exchange falls from 100% at short range to 26% at long range, which is the inverse of the crystal's electronic permittivity, and is half way between at 0.3 Å.", "As the Fermi level rises through the gap, the defect's charge goes from +2 to +1, then 0, then −1, then −2. (+2/+1) lies 4.45 eV above the valence-band top and 2.71 eV below the conduction-band bottom. (+1/0) lies 5.62 eV above the valence-band top and 1.54 eV below the conduction-band bottom. (0/−1) lies 6.45 eV above the valence-band top and 0.70 eV below the conduction-band bottom. (−1/−2) lies 6.52 eV above the valence-band top and 0.64 eV below the conduction-band bottom.", "Counting from the valence-band top, the study from r²SCAN's energies, in HSE06's gap of 5.8 eV, has (+2/+1) at 3.43 eV; (+1/0) at 4.64 eV; (0/−1) at 5.28 eV; (−1/−2) at 5.39 eV. That puts (+2/+1) 2.37 eV, (+1/0) 1.16 eV, (0/−1) 0.52 eV and (−1/−2) 0.41 eV below HSE06's conduction-band bottom.", "At a charge of +2, its 4 nearest La (at first 2.33 to 2.41 Å away) move about 0.2 Å outwards, and its 2 nearest O (at first 2.83 Å away) move about 0.25 Å inwards. At a charge of +1, with one unpaired electron and 83% of the atoms' spin on four La, its 4 nearest La (at first 2.33 to 2.41 Å away) move about 0.1 Å outwards, and its 2 nearest O (at first 2.83 Å away) move about 0.1 Å inwards. At a charge of 0, its 4 nearest La (at first 2.33 to 2.41 Å away) move about 0.05 Å outwards, and its 2 nearest O (at first 2.83 Å away) move about 0.05 Å inwards. At a charge of −1, with one unpaired electron and 53% of the atoms' spin on two La, its 4 nearest La (at first 2.33 to 2.41 Å away) move by under 0.05 Å on average, and its 2 nearest O (at first 2.83 Å away) move by under 0.05 Å on average. At a charge of −2, with two unpaired electrons and 56% of the atoms' spin on two La, its 4 nearest La (at first 2.33 to 2.41 Å away) move about 0.05 Å inwards, and its 2 nearest O (at first 2.83 Å away) move by under 0.05 Å on average.", "Much of the conduction-band bottom lies on La, whose 4f levels r²SCAN misplaces, so the defect's levels are less sure than usual.", "The charge −1 is stable by only 0.03 eV, which is within this method's error, so it may not be stable at all. In our tests on nine oxides of Zn, Cd or main-group metals, DD-RSH-CAM's gap was always wider than the measured one, by 0.7 eV on average. So this gap may be too wide, and levels may lie nearer one edge or both than is given."]}, "run_times": {"this_property": ["Our DFT code, r²SCAN DFPT permittivity and Born charges with their ground state (20 atoms, 32 k-points, further k-points of its own for the field's response): 16 s on 16 vCPUs (AMD EPYC).", "Our DFT code, RPA@r²SCAN dielectric matrix at one q-point with its ground state (20 atoms, 2 k-points, 1,298 empty bands, 150 eV screening cutoff): 35 s on 16 vCPUs (AMD EPYC).", "Our DFT code, DD-RSH-CAM single point (20 atoms, 16 k-points): 66 s on 16 vCPUs (AMD EPYC).", "Our DFT code, r²SCAN single point (20 atoms, 32 k-points): 15 s on 4 vCPUs (AMD EPYC).", "Our DFT code, HSE06 single point (20 atoms, 16 k-points): 80 s on 16 vCPUs (AMD EPYC).", "Our DFT code, r²SCAN single point with band energies (20 atoms, 54 k-points, bands at 4 k-points): 22 s on 4 vCPUs (AMD EPYC).", "Our DFT code, r²SCAN DFPT Γ-point phonons, permittivity and Born charges with their ground state (20 atoms, 32 k-points, further k-points of its own for the field's response): 48 s on 16 vCPUs (AMD EPYC).", "pydefect, finite-size charge corrections, 19 runs: 2 to 5 s each on 4 vCPUs, summing to 56 s.", "Its runs, timed or not, include those on the perfect crystal, and the semilocal search for the defect's structures."]}}